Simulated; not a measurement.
{"formula": "CaC2", "space_group": "I4/mmm", "property": "self-trapping of a carrier as a small polaron", "of": {"carrier": "electron"}, "method": {"name": "r²SCAN supercell at one k-point, searched from several distortions in PBEsol, with the carrier's self-interaction avoided by taking its energy from an orbital of the distorted, neutral cell and its forces from a run with a twentieth of it", "program": "VASP 6.6.1, with our DFT code for the permittivities", "known_error": "In 34 cases in oxides and halides, of which only three were free holes, it agreed with measurement on whether a carrier traps itself."}, "notes": ["A starting distortion around a single atom was calculated for Ca, and for no other element.", "The remaining notes are on the crystal's structure and ground state.", "The gap in r²SCAN is typically 20 to 30% too narrow, by our tests."], "caution": "Some of these results are doubtful; see the notes after them.", "values": {"trapping_energy_eV": 0.0}, "structure": {"cell": {"a": 3.866, "c": 6.393}, "sites": [["Ca", "2a", 0, 0, 0], ["C", "4e", 0, 0, 0.4021]], "relaxed_in": "r²SCAN", "starting_structure": "a calculated one from the Materials Project"}, "ground_state": {"method": "r²SCAN", "program": "our DFT code", "energy_above_hull_meV_per_atom": 94, "magnetic_order": "none"}, "notes_on_the_results": {"notes": ["The supercell has 48 atoms, and its images lie 10.0 Å apart. In that cell, at one mean-value k-point, away from Γ, VASP relaxed two starting distortions with PBEsol, in which none bound the electron, and then the likeliest of them with r²SCAN. In r²SCAN, at that k-point, the undistorted cell's lowest empty orbital is 55% on Ca and 45% on C, counting only what lies within spheres about the atoms, which would miss much of it if it is s-like.", "No self-trapped electron was found. From the likeliest starting structure it spread too far to count as localised in both functionals, even when the forces that it exerts on the atoms were artificially increased. So the trapping energy is given as 0. A large polaron, wider than the cell, isn't ruled out.", "Another form of this crystal is 4 meV per atom lower, so this one may be unstable to a distortion that this supercell can't hold."]}, "run_times": {"this_property": ["Our DFT code, r²SCAN single point (3 atoms, 200 k-points): 4 s on 4 vCPUs (AMD EPYC).", "Our DFT code, r²SCAN DFPT Γ-point phonons, permittivity and Born charges with their ground state (3 atoms, 7×7×7 k-mesh, further k-points of its own for the field's response): 14 s on 4 vCPUs (AMD EPYC)."]}}